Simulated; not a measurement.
{"formula": "Hf4ZrCu", "space_group": "P4/mmm", "property": "optical response and colour of a metal", "method": {"name": "r²SCAN", "program": "dft", "known_error": "In our tests on 21 metals, its reflectance near 633 nm missed the measured one by 4 percentage points in the median, but by 19 to 28 in copper, TiN and AuAl₂, and in an earlier test by 38 in VN."}, "notes": ["The spectrum is that of independent particles, without local fields or spin–orbit coupling. The free electrons' damping isn't calculated, but taken as 0.1 eV. The transitions between bands are smeared by 0.1 eV, and their lifetimes, which would smooth peaks and dips, are left out.", "A reflectance is a flat surface's at normal incidence, and the colour is that of its mirror reflection in daylight. They and ε are means over polarisations. The film is free-standing and has that mean ε, and the sunlight is AM1.5G. The sphere is far smaller than the wavelength, and a value for a range is a mean over photon energy.", "The lowest plasmon is taken as the first energy at which ε₁ rises through zero with an ε₂ under 2, or under 5 if that zero is sharp. The strongest peak of energy loss can lie far higher. Over 8 eV ε₁ often grazes zero, so the plasmon can be many eV wide, and another zero could have counted. Its energy hasn't been tested against measurement."], "values": {"unscreened_plasma_energy_of_free_electrons_eV": 3.71, "least_unscreened_plasma_energy_over_polarisations_eV": 3.03, "polarisation_of_plasmon_and_onset": "across c", "lowest_plasmon_eV": 16.62, "interband_onset_eV": null, "reflectance_percent": {"450 nm": 50, "550 nm": 53, "633 nm": 61, "650 nm": 61}, "permittivity_at_633_nm": {"ε1": -7.5, "ε2": 18}, "interband_ε2": {"0.5 eV": 67, "0.75 eV": 58, "1 eV": 42, "1.25 eV": 38, "1.5 eV": 30, "2 eV": 16, "3 eV": 13, "5 eV": 7.9}, "plasmonic_quality_−ε1/ε2_at_633_nm": 0.43, "colour_CIELAB": {"L*": 79, "a*": 4, "b*": 4, "C*": 5}, "sunlight_absorbed_by_an_opaque_piece_percent": 39, "daylight_through_a_10_nm_film_percent": 28, "width_of_hyperbolic_range_eV": 0.0, "absorption_of_a_small_sphere_in_water_um2_per_um3": {"400 to 700 nm": 17, "700 to 1350 nm": 4.5}, "mean_interband_ε2_from_800_to_2500_nm": 46}, "structure": {"cell": {"a": 3.151, "c": 12.472}, "sites": [["Hf", "2g", 0, 0, 0.3607], ["Hf", "2h", 0.5, 0.5, 0.189], ["Zr", "1a", 0, 0, 0], ["Cu", "1d", 0.5, 0.5, 0.5]], "relaxed_in": "r²SCAN", "starting_structure": "a calculated one from the Alexandria database"}, "ground_state": {"method": "r²SCAN", "program": "dft", "energy_above_hull_meV_per_atom": 51, "magnetic_order": "none"}, "notes_on_the_results": {"notes": ["The free electrons' plasma energy is 3.71 eV (4.0 across c and 3.0 along c). The plasmon is given for light polarised across c, where the crystal conducts best. That polarisation's ε₁ first rises through zero at 2.15 eV, but with an ε₂ of 15 that is too damped to count as a plasmon. The lowest zero that is sharp, or has little loss, is the plasmon at 16.62 eV.", "For light polarised across c, the ε₂ of the transitions between bands is already over 1 at 0.3 eV, the lowest energy that is looked at, so no onset is given. A clear window, in which it stays under 1 just above the plasmon, is looked for only where the plasmon lies under 5 eV.", "At 633 nm, by axis, ε is −3.9 + 16i across c and −15 + 20i along c. Depending on the polarisation, it reflects 56% across c and 70% along c, a contrast of 15 points by the unrounded values.", "The absorption of a small sphere of it in water has no strong, clear peak between 0.5 and 5 eV, but rises to 66 μm² per μm³ by 5 eV. The sphere's plasmon needs ε₁ near −3.5 and a small ε₂.", "From 3.45 eV to 3.81 eV, ε₁ is negative for one polarisation and positive for another, and that is the widest of several such stretches. But to count as hyperbolic it has to be larger in size than ε₂ in both, and no such range is 0.05 eV wide. Within that stretch it comes nearest at 3.60 eV, where ε is 1.0 + 12i across c and −0.82 + 8.9i along c."]}, "run_times": {"this_property": ["r²SCAN single point with independent-particle optics (6 atoms, 484 k-points, 242-point k-mesh for the optics, 131 bands, k·p interpolation between the k-points): 1.7 min on 4 vCPUs (AMD EPYC)."]}}